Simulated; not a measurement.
{"formula": "MgGa2SiN4", "space_group": "I-42m", "property": "surface energy and band edges", "of": {"face": "(1 0 2)", "termination": "MgGa2SiN4, with MgGa2SiN4 at 1.55 Å beneath it as cut"}, "method": {"name": "r²SCAN on a slab, with HSE06 for the band edges that are marked so", "program": "dft", "known_error": "In our tests on ten faces, ionisation energies were on average 0.4 eV off in HSE06 and 0.8 in r²SCAN, and up to 1.1 and 1.7 too low (MgO), and seven faces' affinities 0.3 and 0.4 eV off on average, and up to 0.9 and 1.2; the surface energy is untested."}, "notes": ["The band edges are the crystal's own, and leave out the face's states in the gap.", "The cut breaks 7.1 Ga–N (1.95 Å), 3.5 Mg–N (2.06 Å) and 3.5 Si–N (1.75 Å) bonds per nm², for the two new faces together.", "The slab is bare and stoichiometric. A learned potential (PET-OMat) chose its cut and starting positions, from which r²SCAN relaxed it, with its middle held. A reconstruction may have been missed.", "The remaining notes are on the crystal's structure and ground state.", "The gap in r²SCAN is typically 20 to 30% too narrow, by our tests."], "values": {"surface_energy_J_per_m2": 2.18, "ionisation_energy_eV": 6.06, "electron_affinity_eV": 2.73, "ionisation_energy_hse06_eV": 6.58, "electron_affinity_hse06_eV": 2.39, "gap_at_face_eV": 2.19, "filled_surface_states_above_valence_top_eV": 0.7, "empty_surface_states_below_conduction_bottom_eV": 0.44, "tensile_surface_stress_averaged_over_directions_N_per_m": -0.7, "outer_atoms_move_out_from_slab_middle_A": {"N": 0.01, "Si": -0.31, "Ga": -0.22, "Mg": 0.03}}, "structure": {"cell": {"a": 4.538, "c": 8.505}, "sites": [["Mg", "2a", 0, 0, 0], ["Ga", "4d", 0, 0.5, 0.25], ["Si", "2b", 0, 0, 0.5], ["N", "8i", 0.2211, 0.2211, 0.3793]], "relaxed_in": "r²SCAN", "starting_structure": "a calculated one from the Alexandria database", "slab": {"atoms": 88, "thickness_A": 17.1, "surface_cell": {"a": 4.54, "b": 12.44, "gamma": 90.0}}}, "ground_state": {"method": "r²SCAN", "program": "dft", "energy_above_hull_meV_per_atom": 29, "magnetic_order": "none"}, "run_times": {"this_property": ["The learned potential PET-OMat, first guess at the structure, which DFT may not use (8 atoms): 9 s on 4 vCPUs (AMD EPYC).", "The learned potential PET-OMat, screening and relaxations of candidate slabs, 4 runs (at most 128 atoms): from 50 s (1 face) to 11 min (13 faces) on 16 vCPUs, summing to 15 min.", "r²SCAN single point, 3 runs (cell with vacuum): from 15 s (48 atoms, 16 k-points) to 32 s (88 atoms, 10 k-points) on 16 vCPUs, summing to 76 s.", "r²SCAN single point, 9 runs: from 7 s (16 atoms, 90 k-points) to 3.2 min (48 atoms, 99 k-points, cell with vacuum) on 4 vCPUs, summing to 8.1 min.", "r²SCAN relaxation in a fixed cell, 2 runs (cell with vacuum, 5 steps): 54 s (32 atoms, 16 k-points) and 57 s (56 atoms, 8 k-points) on 4 vCPUs (AMD EPYC).", "r²SCAN relaxation in a fixed cell, 2 runs (cell with vacuum, 5 steps): 21 s (48 atoms, 16 k-points) and 45 s (88 atoms, 8 k-points) on 16 vCPUs (AMD EPYC).", "r²SCAN single point with band energies, 3 runs (cell with vacuum): from 19 s (48 atoms, 16 k-points, bands at 24 k-points) to 2.3 min (80 atoms, 15 k-points, bands at 18 k-points) on 16 vCPUs, summing to 4.6 min.", "HSE06 single point with band energies (8 atoms, 75 k-points, bands at 3 k-points): 16 s on 16 vCPUs (Intel Xeon).", "r²SCAN single point with band energies (8 atoms, 75 k-points, bands at 1 k-point): 6 s on 4 vCPUs (Intel Xeon 6975P-C).", "r²SCAN single point, 5 runs: from 12 s (8 atoms, 120 k-points) to 2.0 min (8 atoms, 2,244 k-points) on 4 vCPUs (Intel Xeon), summing to 3.7 min.", "r²SCAN single point, 4 runs (cell with vacuum): from 11 s (48 atoms, 15 k-points) to 60 s (40 atoms, 132 k-points) on 16 vCPUs, summing to 2.7 min.", "HSE06 single point, 3 runs (cell with vacuum): from 27 s (32 atoms, 9 k-points) to 86 s (56 atoms, 3 k-points) on 16 vCPUs, summing to 2.5 min.", "r²SCAN relaxation in a fixed cell, 2 runs (8 k-points, cell with vacuum): 26 s (80 atoms, 6 steps) and 46 s (48 atoms, 5 steps) on 16 vCPUs.", "Together these used 8.5 vCPU-hours.", "These runs were for 5 cuts of its faces together."]}}